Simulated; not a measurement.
{"material": "amorphous Sr₀.₆Ta₀.₄O₁.₆ on 4H-SiC", "family": "amorphous insulators on GaN and silicon carbide", "design": {"channel": "4H-SiC", "host": "Sr", "guest": "Ta", "share": 0.4, "nitrogen": 0}, "what": "one cell of amorphous Sr₀.₆Ta₀.₄O₁.₆", "formula": "Sr24Ta16O64", "method": "Quenched from the melt with the learned potential PET-MAD, which also gave the vibrations, and relaxed with its cell in r²SCAN (our DFT code). The gap with vibrations is from one snapshot, so its difference from the gap at rest is noisy. A gap is at Γ. It passes over one filled level for every 20 anions, and up to as many empty ones that are spread over fewer than ten atoms. The optical permittivity is from r²SCAN in VASP.", "check_against_measurements": {"summary": "Barriers for holes were compared with 18 photoemission values from three groups, mostly of simple oxides on GaN. A change of insulator within one group's values was 0.63 eV off, against 1.03 eV for predicting no change, but among the metal oxides alone it was hardly better than predicting no change. Barriers for electrons failed the same check (1.6 eV off, no better than no change), and oxynitrides, the interface's own dipole and the other properties are unchecked.", "properties": {"barrier for holes": {"bar": "missed, with an error in a change of 0.63 eV, where 0.5 was allowed and predicting no change gives 1.03", "least_change_taken_as_resolved": "0.65 eV"}}, "failed": {"barrier for electrons": "an error in a change of 1.63 eV, against a bar of 0.50 and 1.60 for predicting no change"}}, "known_limit": "Against 12 measured cases on GaN and SiC, ten of this method's conduction edges were within about 0.8 eV, as often high as low. MgO's was about 3 eV too low, and that of an oxide of Al and Ti 1.5 eV too high. So a change in the barrier for electrons between insulators was no better than predicting none.", "caveats": ["By our own rule, a cell is partly crystallised if its cations' strongest Bragg peak is over half a perfect crystal's. Glassy ones have 0.15 to 0.4 of it, and some lie between.", "The hybrid's gaps of these glasses can miss those of real films by about 2 eV either way. Silica's is 9.9 eV against a measured 8.9 (Afanas'ev and Stesmans, 2000), and MgO's barriers on GaN are 2.3 eV for holes and 0.1 for electrons, against a measured 1.2 and 2.8 (Supardan and colleagues, 2019)."], "quench_ps": 13.8, "partly_crystallised": false, "density_g_cm3": 5.746, "optical_permittivity_zz": 3.253, "gap_ev": {"r2scan": 4.22, "hse06": 5.213, "dielectric_dependent_pbe0": 6.476, "dielectric_dependent_pbe0_with_vibrations": 6.269}, "cations": {"Sr": {"anions_around": 6.75, "median_bond_angstrom": 2.574}, "Ta": {"anions_around": 5.188, "median_bond_angstrom": 1.907}}, "largest_force_left_ev_angstrom": 0.032, "structure_from_learned_potential": {"lattice_angstrom": [[12.032, 0.0, 0.0], [0.0, 12.032, 0.0], [0.0, 0.0, 12.032]], "sites_fractional": [["Sr", 0.7296, 0.0196, 0.4458], ["Sr", 0.6697, 0.8888, 0.8893], ["O", 0.1388, 0.0692, 0.2416], ["Ta", 0.8801, 0.7121, 0.8006], ["O", 0.4402, 0.8778, 0.9188], ["O", 0.5457, 0.3487, 0.6066], ["O", 0.2243, 0.8839, 0.1213], ["Ta", 0.6284, 0.4542, 0.5191], ["O", 0.4393, 0.6383, 0.858], ["Ta", 0.6786, 0.7882, 0.2194], ["Sr", 0.4227, 0.7154, 0.459], ["O", 0.2324, 0.7729, 0.812], ["Ta", 0.9087, 0.3154, 0.097], ["Ta", 0.2547, 0.0474, 0.1467], ["Sr", 0.1105, 0.6337, 0.6725], ["Sr", 0.172, 0.2565, 0.3301], ["O", 0.7905, 0.212, 0.0322], ["O", 0.3725, 0.1718, 0.3801], ["O", 0.002, 0.4158, 0.0211], ["O", 0.9888, 0.0321, 0.811], ["O", 0.8097, 0.0051, 0.9607], ["Sr", 0.1715, 0.5758, 0.9384], ["Sr", 0.7159, 0.0587, 0.1407], ["O", 0.6392, 0.3661, 0.8455], ["Ta", 0.8985, 0.1178, 0.9046], ["O", 0.7794, 0.227, 0.467], ["O", 0.585, 0.1599, 0.9645], ["Ta", 0.3872, 0.7735, 0.8175], ["Ta", 0.8826, 0.2462, 0.3545], ["O", 0.851, 0.1064, 0.2879], ["O", 0.2358, 0.0669, 0.9896], ["O", 0.3001, 0.2, 0.1587], ["O", 0.5701, 0.3507, 0.097], ["O", 0.2382, 0.6963, 0.5368], ["Sr", 0.9988, 0.1958, 0.6331], ["O", 0.8765, 0.858, 0.5129], ["Sr", 0.2297, 0.8888, 0.5955], ["Ta", 0.4484, 0.0381, 0.3651], ["O", 0.8112, 0.3353, 0.2321], ["O", 0.5765, 0.4128, 0.3804], ["O", 0.4654, 0.5469, 0.1812], ["O", 0.107, 0.2782, 0.8134], ["Ta", 0.3153, 0.5434, 0.1763], ["Sr", 0.4168, 0.8031, 0.1264], ["O", 0.3514, 0.2859, 0.7741], ["O", 0.0113, 0.2876, 0.2142], ["O", 0.5356, 0.0871, 0.5193], ["Sr", 0.0041, 0.9941, 0.3668], ["O", 0.9808, 0.6127, 0.5132], ["O", 0.8452, 0.2242, 0.8038], ["O", 0.5996, 0.874, 0.5335], ["O", 0.3628, 0.0325, 0.6719], ["O", 0.5878, 0.0537, 0.3023], ["Sr", 0.4428, 0.3168, 0.2432], ["O", 0.9414, 0.4005, 0.4218], ["Sr", 0.1546, 0.5694, 0.4015], ["Sr", 0.8607, 0.4302, 0.8195], ["O", 0.5527, 0.5787, 0.5734], ["O", 0.7952, 0.8394, 0.7292], ["O", 0.0114, 0.1873, 0.4294], ["Sr", 0.4161, 0.0929, 0.8687], ["O", 0.6294, 0.8642, 0.0946], ["O", 0.2737, 0.4474, 0.059], ["Sr", 0.17, 0.2778, 0.0165], ["O", 0.4365, 0.8128, 0.6739], ["O", 0.7983, 0.7248, 0.9293], ["O", 0.5494, 0.7563, 0.294], ["O", 0.5822, 0.015, 0.7416], ["O", 0.0712, 0.8234, 0.2956], ["Sr", 0.481, 0.4638, 0.767], ["Ta", 0.2142, 0.3454, 0.7301], ["Sr", 0.6936, 0.2119, 0.6676], ["Ta", 0.9205, 0.927, 0.6457], ["O", 0.2762, 0.4416, 0.2955], ["O", 0.0565, 0.7513, 0.0456], ["O", 0.7571, 0.5551, 0.4608], ["O", 0.3903, 0.9267, 0.4621], ["O", 0.0039, 0.8067, 0.7398], ["O", 0.2356, 0.4963, 0.7583], ["O", 0.2032, 0.3004, 0.5823], ["O", 0.7615, 0.4052, 0.6103], ["O", 0.9901, 0.1844, 0.0147], ["Sr", 0.7132, 0.7236, 0.5755], ["Sr", 0.3948, 0.2206, 0.5753], ["Sr", 0.6717, 0.4818, 0.2142], ["Ta", 0.5031, 0.9645, 0.6198], ["O", 0.2737, 0.6781, 0.2781], ["O", 0.8197, 0.607, 0.7038], ["O", 0.2684, 0.6691, 0.0771], ["O", 0.9866, 0.6068, 0.856], ["O", 0.7855, 0.4193, 0.0293], ["O", 0.7669, 0.6612, 0.1985], ["Sr", 0.1148, 0.9025, 0.9253], ["Sr", 0.9117, 0.7124, 0.353], ["O", 0.7761, 0.8763, 0.2971], ["O", 0.8348, 0.0556, 0.6303], ["Sr", 0.9131, 0.6064, 0.0605], ["Ta", 0.8945, 0.4827, 0.5414], ["Ta", 0.1417, 0.7459, 0.1793], ["Ta", 0.6571, 0.2977, 0.984], ["O", 0.3874, 0.9889, 0.2245], ["O", 0.0538, 0.9854, 0.5821], ["O", 0.9888, 0.4267, 0.6544], ["O", 0.055, 0.6163, 0.2229]]}, "structure_after_r2scan": {"lattice_angstrom": [[12.075, -0.267, -0.033], [-0.267, 12.116, 0.054], [-0.033, 0.054, 11.901]], "sites_fractional": [["Sr", 0.7296, 0.0162, 0.4454], ["Sr", 0.6682, 0.8793, 0.8864], ["O", 0.1375, 0.0669, 0.2392], ["Ta", 0.8766, 0.7115, 0.8011], ["O", 0.4342, 0.8774, 0.9195], ["O", 0.5455, 0.348, 0.6132], ["O", 0.2266, 0.8845, 0.123], ["Ta", 0.6266, 0.4536, 0.5211], ["O", 0.4522, 0.6437, 0.8515], ["Ta", 0.6797, 0.7853, 0.2184], ["Sr", 0.4205, 0.7169, 0.4634], ["O", 0.2282, 0.7575, 0.8207], ["Ta", 0.9141, 0.3159, 0.0953], ["Ta", 0.2537, 0.0486, 0.1454], ["Sr", 0.1068, 0.6325, 0.6764], ["Sr", 0.1757, 0.2548, 0.3298], ["O", 0.7927, 0.2133, 0.0295], ["O", 0.3764, 0.1745, 0.3797], ["O", 0.0087, 0.4184, 0.0195], ["O", 0.9853, 0.0303, 0.8119], ["O", 0.8022, 0.0072, 0.9572], ["Sr", 0.1633, 0.5725, 0.9431], ["Sr", 0.7091, 0.058, 0.1364], ["O", 0.6419, 0.3601, 0.8465], ["Ta", 0.898, 0.1176, 0.9021], ["O", 0.7852, 0.2242, 0.4683], ["O", 0.5826, 0.1595, 0.9791], ["Ta", 0.3826, 0.7696, 0.8195], ["Ta", 0.886, 0.2447, 0.3524], ["O", 0.8485, 0.1073, 0.2846], ["O", 0.2351, 0.0662, 0.9862], ["O", 0.2984, 0.2024, 0.1561], ["O", 0.5746, 0.3557, 0.0988], ["O", 0.2347, 0.695, 0.5376], ["Sr", 0.9985, 0.1961, 0.6309], ["O", 0.8765, 0.8579, 0.5111], ["Sr", 0.2271, 0.8886, 0.5858], ["Ta", 0.4512, 0.0441, 0.3655], ["O", 0.8161, 0.335, 0.2308], ["O", 0.5742, 0.4069, 0.3828], ["O", 0.4671, 0.5486, 0.1833], ["O", 0.1078, 0.2751, 0.8065], ["Ta", 0.3173, 0.5462, 0.1769], ["Sr", 0.4176, 0.8119, 0.1298], ["O", 0.3497, 0.2918, 0.7754], ["O", 0.0141, 0.2875, 0.215], ["O", 0.5381, 0.09, 0.5211], ["Sr", 0.9981, 0.9937, 0.3618], ["O", 0.9785, 0.6149, 0.5128], ["O", 0.8484, 0.2213, 0.7979], ["O", 0.5968, 0.8735, 0.5433], ["O", 0.363, 0.0334, 0.6716], ["O", 0.5902, 0.054, 0.303], ["Sr", 0.4392, 0.3244, 0.2399], ["O", 0.9456, 0.4017, 0.4189], ["Sr", 0.1514, 0.5612, 0.4047], ["Sr", 0.8578, 0.4293, 0.8151], ["O", 0.5536, 0.5767, 0.5722], ["O", 0.7952, 0.8368, 0.7287], ["O", 0.0128, 0.1865, 0.4273], ["Sr", 0.4187, 0.0903, 0.8724], ["O", 0.6277, 0.8602, 0.0929], ["O", 0.2742, 0.4491, 0.0599], ["Sr", 0.1745, 0.2757, 0.0102], ["O", 0.423, 0.8183, 0.6741], ["O", 0.7991, 0.7248, 0.9327], ["O", 0.5535, 0.7563, 0.2999], ["O", 0.5811, 0.017, 0.7459], ["O", 0.0744, 0.8267, 0.2945], ["Sr", 0.487, 0.4638, 0.7746], ["Ta", 0.216, 0.3493, 0.7263], ["Sr", 0.6932, 0.2084, 0.6631], ["Ta", 0.9217, 0.9277, 0.6457], ["O", 0.2756, 0.4442, 0.2975], ["O", 0.0606, 0.7461, 0.0469], ["O", 0.7575, 0.5524, 0.456], ["O", 0.3913, 0.928, 0.4592], ["O", 0.0033, 0.8074, 0.7395], ["O", 0.2335, 0.4985, 0.7611], ["O", 0.2072, 0.3079, 0.5758], ["O", 0.7602, 0.4039, 0.6086], ["O", 0.9902, 0.1868, 0.0136], ["Sr", 0.7121, 0.7239, 0.5707], ["Sr", 0.3932, 0.2201, 0.5771], ["Sr", 0.6789, 0.4794, 0.2223], ["Ta", 0.5011, 0.9664, 0.6221], ["O", 0.2725, 0.6778, 0.2804], ["O", 0.8093, 0.6074, 0.7057], ["O", 0.2713, 0.6707, 0.0775], ["O", 0.9797, 0.6071, 0.8563], ["O", 0.7909, 0.4185, 0.0284], ["O", 0.7667, 0.6621, 0.1989], ["Sr", 0.1164, 0.8969, 0.9229], ["Sr", 0.9134, 0.7141, 0.3524], ["O", 0.7785, 0.877, 0.2945], ["O", 0.8367, 0.0518, 0.6281], ["Sr", 0.9104, 0.6051, 0.0619], ["Ta", 0.8933, 0.4814, 0.5362], ["Ta", 0.1441, 0.7449, 0.184], ["Ta", 0.6601, 0.2982, 0.9889], ["O", 0.3883, 0.9986, 0.2219], ["O", 0.0556, 0.9883, 0.5815], ["O", 0.9866, 0.4319, 0.653], ["O", 0.0507, 0.617, 0.2295]]}, "run_times": ["r²SCAN and HSE06 on the channel's crystal in our DFT code (8 atoms): 8 s on 16 vCPUs (Intel Xeon).", "melt, quench and vibrations of the glass with PET-MAD, 6 runs (104 atoms): 2,223 to 2,954 s each on 4 vCPUs (AMD EPYC).", "r²SCAN relaxation of the glass in our DFT code, 6 runs (104 atoms): 167 to 684 s each on 16 vCPUs (AMD EPYC).", "levels of the glass in our DFT code, once with HSE06 and twice with dielectric-dependent PBE0, 6 runs (104 atoms): 292 to 450 s each on 16 vCPUs (AMD EPYC).", "melt and quench of the insulator on the channel with PET-MAD, 10 runs (271 atoms): 1,277 to 4,691 s each on 16 vCPUs (AMD EPYC).", "r²SCAN relaxation of the stack in our DFT code, 10 runs (367 atoms): 240 to 507 s each on 16 vCPUs (AMD EPYC)."]}